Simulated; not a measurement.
{"material": "amorphous SiO₂/largely crystalline HfO₂ with an oxide layer of 50% Gd and 50% Ge", "family": "dipole layers between amorphous silica and largely crystalline hafnia", "design": {"dopant": "Ge", "codopant": "Gd", "share": 50}, "added_cations_1e14_per_cm2": {"Gd": 3.63, "Ge": 3.63}, "method": "Learned potentials made this structure. NEP89 quenched the two films, and PET-MAD relaxed them, and then, with every mass set to 25 u, melted the middle of the stack at 5000 K, held it at 3200 K for 4.5 ps, cooled it to 1400 K in 9 ps and then to 100 K, and relaxed it. r²SCAN in VASP at 420 eV (PAW, Γ point, dipole correction) then relaxed it for up to 12 steps, towards 0.12 eV/Å. Atoms tagged 0 stayed where the potentials put them, and those tagged 2 moved as one body. A threshold shift is the vacuum step of a blank, which is the same stack with a layer of HfO₂, less this stack's. The learned potential is poor for open 4f shells, so it melted Y in place of Gd, and only the DFT relaxation tells the two apart. There Gd is trivalent, with its 4f electrons held in the core, so their levels are left out of the gap. Our DFT code has no PAW file of Eu, Gd or Yb with 4f in the core, so VASP calculated these cells. The undoped ones are our DFT code's.", "check_against_measurements": "This method missed its check: for six elements, differences between mean shifts were 0.32 V off, where 0.25 was allowed and predicting no change gives 0.44. That supports a large change's direction, and not its size. The other quantities are unchecked. Measured with Gd alone, in other stacks: about −0.35 V from a cap of unknown dose, though +0.11 V without the gate's silicon overlayer (Caraveo-Frescas et al., Applied Physics Letters, 2012). No measured shift was compared for Ge.", "limits": "There is no silicon channel, gate metal or fixed charge, and the layer was put at the interface by hand. The potentials have no explicit long-range electrostatics. PET-MAD's energies favour large dipoles more than r²SCAN's do, so it probably exaggerates differences between layers. The slab's free faces can set its gap. The melt's height is fixed by an assumed volume for each oxide, which the added thickness mostly repeats.", "note": "This is one small glass. Its step scatters from glass to glass by 0.6 to 1.2 V, depending on the layer, so only the mean of many is a prediction. A state's shares are of its weight inside VASP's PAW spheres, and another division would give other shares.", "zero_of_the_shifts": "The blank only adds HfO₂ to HfO₂, which should shift nothing, yet its vacuum step lies 0.26 ± 0.05 V from that of the stack with no layer, for an unknown cause. So the zero of these shifts is unsure by about that much, and those from the blank were mostly more negative than the measured ones.", "threshold_shift_of_all_cells_V": {"mean": -0.28, "standard_error": 0.069, "cells": 125, "mean_from_the_stack_with_no_layer": -0.024}, "r2SCAN": {"vacuum_step_hafnia_less_silica_eV": -1.027, "slab_gap_eV": 3.392, "highest_filled_state_shares": {"O": 0.92, "Si": 0.0, "Hf": 0.01, "Ge": 0.01, "Gd": 0.05}, "lowest_empty_state_shares": {"O": 0.5, "Si": 0.05, "Hf": 0.05, "Ge": 0.36, "Gd": 0.04}, "threshold_shift_V": -0.831, "largest_force_left_eV_per_angstrom": 1.108, "dopants": {"Gd": {"effective_coordination_number": 5.65, "oxygen_bond_angstrom": 2.313, "share_of_its_oxygens_on_Si": 0.18, "share_of_its_oxygens_on_Hf": 0.68}, "Ge": {"effective_coordination_number": 3.96, "oxygen_bond_angstrom": 1.763, "share_of_its_oxygens_on_Si": 0.27, "share_of_its_oxygens_on_Hf": 0.47}}, "Si_O_Si_bridges": 44, "oxygens_on_one_Si": 8, "O_O_bonds": 0}, "structure_from_the_learned_potentials": {"cell_angstrom": [10.5, 10.5, 29.0], "elements": "O O Si O Si O O O O O Si Si O O O O O O O Si O O Si O O O O O Si O O O O Si O Si O Si O O Si O O O Si O O O Si O Si Si Si Si Si O O O O O O O O O Si Si Si Si O Si O Si Hf O O O Hf Hf O O O O O O Hf Hf O O O O O O O O O O O O O O O Hf Hf O O Hf Hf O O Hf Hf O O O Hf O O Hf Hf Hf O Hf O O O O O Hf O O Hf Hf O Hf O O O O Hf Hf O O Hf Hf O O O O Ge O Gd O Ge O O Ge O O O O Gd Gd Ge Gd O O", "tags": "0001001101111000001110110011010100000101011001001011111111001111100000001122122121212221211112212222221121111222212211221121211222112111121211121111111111111111111111", "positions_angstrom": [[3.497, 2.172, 6.168], [4.709, 10.22, 8.495], [0.591, 2.062, 8.53], [7.374, 2.53, 9.252], [2.102, 1.363, 6.178], [1.678, 7.81, 5.07], [0.771, 2.165, 10.095], [2.677, 4.432, 10.528], [9.574, 1.588, 8.186], [8.741, 0.528, 10.422], [6.735, 3.958, 9.663], [8.927, 5.317, 11.579], [7.807, 4.503, 10.767], [1.025, 2.388, 5.512], [9.637, 4.157, 6.261], [4.038, 8.484, 5.722], [7.383, 0.137, 8.137], [5.687, 0.768, 6.328], [4.5, 8.854, 10.7], [4.174, 4.858, 11.134], [9.038, 6.684, 10.65], [10.448, 8.305, 8.803], [4.478, 1.023, 9.455], [0.56, 5.814, 9.579], [1.365, 6.654, 7.45], [8.922, 6.267, 7.881], [7.421, 7.512, 13.401], [2.367, 7.868, 9.708], [2.509, 8.99, 5.828], [9.054, 9.717, 12.794], [2.26, 10.498, 5.303], [3.035, 0.981, 10.222], [4.19, 7.248, 8.098], [8.236, 1.189, 9.005], [9.948, 6.637, 5.535], [6.011, 10.142, 7.469], [7.526, 5.428, 5.841], [3.972, 7.639, 9.728], [5.747, 3.474, 6.242], [4.407, 10.001, 15.719], [4.978, 2.168, 6.782], [10.485, 4.305, 11.451], [4.179, 4.858, 12.737], [4.911, 2.234, 8.425], [9.001, 5.64, 6.389], [4.704, 10.379, 13.056], [5.216, 6.1, 6.202], [1.629, 1.094, 7.726], [1.336, 5.281, 10.891], [0.963, 3.523, 7.889], [5.41, 0.114, 14.566], [9.794, 6.792, 9.186], [5.307, 9.958, 11.592], [1.703, 1.272, 11.068], [7.582, 9.101, 13.171], [4.465, 6.343, 10.537], [5.321, 3.894, 10.475], [1.614, 6.21, 12.131], [6.573, 4.87, 8.295], [2.074, 9.091, 7.38], [6.78, 9.388, 11.799], [5.482, 0.827, 10.704], [9.546, 1.818, 12.591], [0.702, 0.051, 11.467], [9.609, 0.36, 11.782], [6.244, 4.941, 6.688], [4.938, 7.596, 6.73], [1.471, 7.997, 8.376], [6.199, 8.6, 7.002], [1.042, 6.544, 5.851], [1.518, 5.007, 5.568], [0.704, 3.779, 6.287], [2.614, 0.393, 16.692], [5.947, 1.259, 18.446], [6.353, 6.511, 22.115], [9.853, 3.988, 21.925], [6.337, 6.825, 19.879], [8.102, 5.395, 22.407], [8.098, 9.274, 23.861], [4.619, 0.318, 20.352], [6.353, 3.986, 21.923], [8.147, 5.717, 20.303], [2.852, 6.51, 22.117], [8.091, 0.32, 20.226], [4.602, 5.396, 22.407], [1.101, 0.148, 22.393], [8.105, 6.836, 23.927], [7.208, 3.407, 19.095], [9.852, 1.267, 22.107], [3.034, 4.725, 15.183], [5.783, 1.651, 14.935], [1.038, 4.03, 17.008], [6.012, 6.468, 17.955], [4.6, 9.275, 23.865], [4.602, 6.835, 23.93], [1.362, 7.767, 19.91], [6.349, 9.239, 21.912], [4.6, 4.022, 23.876], [9.852, 6.513, 22.105], [4.6, 1.58, 23.922], [9.852, 9.242, 21.91], [6.353, 7.985, 23.498], [7.117, 2.468, 17.301], [4.95, 5.27, 20.113], [2.852, 9.236, 21.911], [4.743, 8.18, 17.129], [9.034, 4.466, 18.918], [8.59, 3.96, 16.978], [8.966, 5.298, 13.145], [1.101, 5.396, 22.406], [9.852, 7.983, 23.492], [1.103, 4.022, 23.878], [1.102, 1.579, 23.924], [9.425, 8.85, 15.622], [2.852, 7.985, 23.498], [2.851, 1.262, 22.106], [6.848, 9.824, 14.434], [6.328, 9.986, 19.456], [9.852, 2.729, 23.505], [6.352, 2.728, 23.503], [0.447, 5.058, 19.646], [9.911, 7.443, 19.818], [8.101, 4.021, 23.88], [9.861, 9.116, 18.566], [2.85, 3.986, 21.922], [4.973, 8.309, 19.593], [0.638, 6.634, 15.308], [4.6, 0.146, 22.391], [1.097, 6.834, 23.927], [6.352, 1.263, 22.109], [9.764, 0.642, 19.074], [4.467, 5.092, 18.039], [8.102, 1.58, 23.926], [2.625, 9.248, 19.859], [1.169, 0.048, 20.245], [1.559, 1.452, 18.024], [3.448, 3.497, 18.937], [1.1, 9.274, 23.864], [1.437, 3.357, 18.826], [8.102, 0.149, 22.392], [1.297, 9.591, 16.369], [7.772, 8.223, 19.629], [8.434, 8.3, 17.247], [2.852, 2.728, 23.501], [8.576, 1.059, 17.559], [1.837, 2.262, 12.374], [3.469, 6.66, 17.448], [10.04, 2.674, 19.309], [0.283, 3.022, 12.746], [9.342, 6.56, 18.092], [9.351, 5.316, 15.329], [7.807, 6.808, 15.969], [6.581, 6.662, 14.711], [6.607, 4.96, 14.466], [3.437, 9.567, 18.021], [0.588, 8.44, 15.224], [0.426, 3.666, 14.376], [1.766, 8.57, 13.964], [5.008, 7.307, 15.191], [2.698, 2.036, 15.417], [4.933, 3.654, 14.594], [5.342, 2.672, 20.077], [1.832, 3.532, 15.542], [2.653, 6.608, 13.943], [5.425, 3.772, 16.841], [6.567, 9.155, 17.508]]}, "structure_after_r2SCAN": {"cell_angstrom": [10.5, 10.5, 29.0], "elements": "O O Si O Si O O O O O Si Si O O O O O O O Si O O Si O O O O O Si O O O O Si O Si O Si O O Si O O O Si O O O Si O Si Si Si Si Si O O O O O O O O O Si Si Si Si O Si O Si Hf O O O Hf Hf O O O O O O Hf Hf O O O O O O O O O O O O O O O Hf Hf O O Hf Hf O O Hf Hf O O O Hf O O Hf Hf Hf O Hf O O O O O Hf O O Hf Hf O Hf O O O O Hf Hf O O Hf Hf O O O O Ge O Gd O Ge O O Ge O O O O Gd Gd Ge Gd O O", "tags": "0001001101111000001110110011010100000101011001001011111111001111100000001122122121212221211112212222221121111222212211221121211222112111121211121111111111111111111111", "positions_angstrom": [[3.497, 2.172, 6.168], [4.709, 10.22, 8.495], [0.591, 2.062, 8.53], [7.385, 2.533, 9.252], [2.102, 1.363, 6.178], [1.678, 7.81, 5.07], [0.794, 2.112, 10.084], [2.623, 4.39, 10.313], [9.574, 1.588, 8.186], [8.775, 0.494, 10.382], [6.725, 3.952, 9.656], [8.915, 5.307, 11.56], [7.768, 4.528, 10.754], [1.025, 2.388, 5.512], [9.637, 4.157, 6.261], [4.038, 8.484, 5.722], [7.383, 0.137, 8.137], [5.687, 0.768, 6.328], [4.589, 8.812, 10.634], [4.074, 4.767, 11.021], [9.043, 6.686, 10.647], [10.448, 8.305, 8.803], [4.503, 1.024, 9.439], [0.53, 5.812, 9.511], [1.365, 6.654, 7.45], [8.922, 6.267, 7.881], [7.402, 7.235, 12.908], [2.376, 7.882, 9.702], [2.509, 8.99, 5.828], [9.174, 9.519, 12.626], [2.26, 10.498, 5.303], [3.091, 0.948, 10.227], [4.19, 7.248, 8.098], [8.236, 1.189, 9.005], [9.948, 6.637, 5.535], [6.011, 10.142, 7.469], [7.526, 5.428, 5.841], [3.971, 7.601, 9.726], [5.747, 3.474, 6.242], [4.438, 9.81, 15.37], [4.978, 2.168, 6.782], [10.457, 4.246, 11.318], [3.924, 4.617, 12.603], [4.911, 2.234, 8.425], [9.001, 5.64, 6.389], [4.909, 10.41, 12.909], [5.216, 6.1, 6.202], [1.629, 1.094, 7.726], [1.308, 5.229, 10.79], [0.963, 3.523, 7.889], [5.626, -0.142, 14.406], [9.779, 6.804, 9.18], [5.449, 9.92, 11.45], [1.744, 1.219, 11.04], [7.717, 8.828, 12.92], [4.413, 6.295, 10.554], [5.296, 3.852, 10.432], [1.6, 6.137, 12.033], [6.573, 4.87, 8.295], [2.074, 9.091, 7.38], [6.923, 9.362, 11.601], [5.578, 0.824, 10.619], [9.597, 1.702, 12.554], [0.768, -0.027, 11.398], [9.672, 0.264, 11.71], [6.244, 4.941, 6.688], [4.938, 7.596, 6.73], [1.471, 7.997, 8.376], [6.199, 8.6, 7.002], [1.042, 6.544, 5.851], [1.518, 5.007, 5.568], [0.704, 3.779, 6.287], [2.496, 0.135, 16.115], [5.847, 0.852, 17.772], [6.082, 6.106, 21.353], [9.582, 3.583, 21.164], [6.11, 6.408, 19.143], [7.831, 4.991, 21.646], [7.827, 8.87, 23.099], [4.345, -0.105, 19.603], [6.081, 3.582, 21.162], [7.904, 5.304, 19.581], [2.581, 6.105, 21.355], [7.86, -0.1, 19.542], [4.33, 4.992, 21.645], [0.83, -0.257, 21.631], [7.834, 6.431, 23.166], [7.262, 2.827, 18.594], [9.58, 0.862, 21.345], [3.241, 4.369, 15.258], [6.155, 1.335, 14.875], [0.98, 3.795, 16.768], [5.765, 6.101, 17.244], [4.328, 8.871, 23.103], [4.331, 6.43, 23.169], [1.146, 7.374, 19.272], [6.078, 8.834, 21.15], [4.329, 3.617, 23.115], [9.581, 6.108, 21.344], [4.329, 1.175, 23.16], [9.581, 8.837, 21.148], [6.082, 7.58, 22.736], [7.114, 2.006, 16.648], [4.702, 4.956, 19.395], [2.581, 8.832, 21.149], [4.599, 7.884, 16.554], [8.942, 3.895, 18.466], [8.589, 3.516, 16.53], [9.047, 5.169, 13.116], [0.83, 4.991, 21.644], [9.581, 7.579, 22.731], [0.832, 3.617, 23.116], [0.83, 1.174, 23.162], [9.387, 8.267, 15.054], [2.581, 7.58, 22.736], [2.58, 0.858, 21.344], [6.964, 9.435, 14.241], [6.116, 9.609, 18.794], [9.581, 2.324, 22.744], [6.08, 2.324, 22.742], [0.381, 4.663, 19.309], [9.719, 7.017, 19.205], [7.829, 3.617, 23.118], [9.703, 8.709, 17.982], [2.579, 3.581, 21.16], [4.776, 7.944, 18.802], [0.885, 6.501, 15.129], [4.329, -0.258, 21.63], [0.826, 6.43, 23.166], [6.08, 0.858, 21.348], [9.556, 0.199, 18.516], [4.218, 4.773, 17.203], [7.83, 1.175, 23.164], [2.392, 8.84, 19.129], [0.932, -0.347, 19.512], [1.787, 1.248, 17.499], [3.369, 3.222, 18.231], [0.829, 8.87, 23.102], [1.435, 2.995, 18.557], [7.83, -0.255, 21.63], [0.875, 9.728, 15.829], [7.589, 7.793, 18.907], [8.271, 7.986, 16.692], [2.58, 2.324, 22.74], [8.521, 0.584, 16.906], [1.863, 2.234, 12.308], [3.27, 6.458, 16.727], [10.054, 2.182, 18.742], [0.277, 2.986, 12.62], [9.3, 6.142, 17.478], [9.551, 5.231, 15.313], [7.665, 6.444, 15.535], [6.577, 6.302, 14.192], [6.409, 4.646, 13.815], [3.088, 9.126, 17.289], [0.636, 8.265, 14.888], [0.562, 3.632, 14.215], [2.057, 8.465, 13.87], [5.008, 7.061, 14.606], [2.788, 1.824, 14.931], [4.923, 3.208, 14.151], [5.204, 2.342, 19.3], [1.884, 3.252, 15.381], [2.801, 6.365, 13.878], [5.502, 3.418, 16.374], [6.444, 8.834, 16.895]]}, "run_times": ["melt and quench of 2 cells with the learned potential PET-MAD, 64 runs (166 atoms): 2,104 to 4,694 s each on 4 vCPUs (AMD EPYC, Intel Xeon).", "r²SCAN relaxation in VASP, 128 runs (166 atoms): 551 to 18,823 s each on 16 vCPUs (AMD EPYC, Intel Xeon).", "HSE06 single point in VASP, 4 runs (166 atoms): 1,430 to 2,333 s each on 16 vCPUs (AMD EPYC, Intel Xeon)."]}